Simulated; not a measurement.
{"formula": "SrGa2As2", "space_group": "P6_3/mmc", "property": "effective masses", "method": {"name": "r²SCAN without spin–orbit coupling or phonons, as the bare bands' conductivity masses, averaged over each edge's carriers at 300 K", "program": "The DFT code and BoltzTraP2 26.3.1"}, "notes": ["A carrier's mass is the harmonic mean over directions.", "The distance to the next band is the least at one k-point, among the states within 0.1 eV of the edge."], "caution": "Some of these results are doubtful; see the notes after them.", "structure": {"cell": {"a": 4.048, "c": 17.196}, "sites": [["Sr", "2a", 0, 0, 0], ["Ga", "4f", "1/3", "2/3", 0.1788], ["As", "4f", "1/3", "2/3", 0.6211]], "relaxed_in": "r²SCAN", "starting_structure": "a guess, made by putting other elements into another crystal's structure, and relaxing or resizing it with learned potentials"}, "values": {"electron_mass_mₑ": 0.058, "electron_masses_by_direction_mₑ": {"in the ab plane": 0.085, "along c": 0.036}, "electron_density_of_states_mass_mₑ": 0.056, "effective_density_of_conduction_states_at_300_K_per_cm3": 3.3e+17, "conduction_bottom_at": "Γ", "distance_to_the_next_conduction_band_eV": 0.67, "hole_mass_mₑ": 0.11, "hole_masses_by_direction_mₑ": {"in the ab plane": 0.49, "along c": 0.045}, "hole_density_of_states_mass_mₑ": 0.2, "effective_density_of_valence_states_at_300_K_per_cm3": 2.3e+18, "valence_top_at": "Γ", "distance_to_the_next_valence_band_eV": 1.14}, "ground_state": {"method": "r²SCAN", "program": "dft", "energy_above_hull_meV_per_atom": 13, "magnetic_order": "none"}, "notes_on_the_results": {"notes": ["The gap of these bands, 0.15 eV, is well under HSE06's with spin–orbit coupling, 0.34, so a light band's mass is probably too light.", "The remaining notes are on the crystal's structure and ground state.", "The crystal lies 13 meV per atom above another structure of this formula, one from the Materials Project in space group P2/m.", "In r²SCAN, a gap as narrow as this crystal's is often half the real one, or less."], "on_the_method": {"known_error": "These bands' gap is far from HSE06's, which our tests don't cover, and a light band's mass can then be off by a factor of two or more."}}, "run_times": {"this_property": ["r²SCAN single point with band energies, 4 runs (10 atoms, 128 k-points): from 15 s (bands at 28 k-points) to 24 s (bands at 69 k-points) on 4 vCPUs (AMD EPYC), summing to 72 s.", "r²SCAN single point with band energies, 2 runs (10 atoms, 128 k-points, bands at 320 k-points): 11 to 12 s each on 16 vCPUs (AMD EPYC).", "BoltzTraP2, band interpolation and Boltzmann transport (10 atoms, 3 bands, 154 irreducible k-points): 14 s on 4 vCPUs (AMD EPYC).", "Together these used 12 vCPU-minutes."]}}